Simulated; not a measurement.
{"material": "amorphous Ge₁₀Te₆₃Se₂₇", "family": "selector and phase-change alloys", "design": {"base": "Te", "second": "Ge", "second_percent": 10, "third": "Se", "third_percent": 27, "fourth": null, "fourth_percent": 0}, "nominal_atomic_percent": {"Ge": 10.0, "Se": 27.0, "Te": 63.0}, "method": "One cell of this glass, which learned potentials quenched from the melt and DFT then relaxed. One cell's values scatter about the glass's. The melts were cooled under a load, which was chosen to bring six trial glasses near their measured densities. So fast a quench leaves more disorder than a real glass has, and the composition may really crystallise or unmix. VASP then calculated the cells in r²SCAN+rVV10 at one k-point, without spin. A cell counts as relaxed if no force is over 0.15 eV/Å. A learned potential proposes how the ions follow a strain or a field, and directions in which it slides are pinned. That can leave one cell's modulus a fifth too high. The moduli are Voigt's averages, an upper bound. Neighbours are counted within 0.4 Å of the sum of their covalent radii but not across four-membered rings, and their means are over the atoms. The mean bond length averages each kind of bond's median. The formation energy is from the elements' crystals and molecules, whose runs had their own cutoff and k-meshes, with no correction. The electrons' responses are plain r²SCAN's. The spectrum is of independent electrons on a finer mesh, with the empty bands raised by HSE06's shift. Tauc's line is fitted where α is 100,000 to 400,000 per cm. The index is at 1550 nm, from that spectrum alone. The index leaves out the defects' absorption, below the Tauc gap or under 0.25 eV in r²SCAN. A nearly gapless cell's index can be a fifth from the others'.", "check_against_measurements": {"summary": "Against measurements on chalcogenide films and glasses, this method's mean error, and its root-mean-square error in a change, were: density 3% low and 4% (32 cases, and 1 with no value); Young's modulus 14% low and 20% (32 cases); index 7% high and 11% (18 cases); dielectric constant κ 4% high and 24% (8 cases, and 2 with no value); Tauc gap 22% low and 29% (27 cases). Over amorphous materials of all sorts, they were 1% high and 2% for 50 bond lengths, and 1% high and 13% for 53 coordination numbers. Between like materials the Tauc gap did no better than predicting no change. There were too few cases to judge dielectric constant κ. No formation energy or thermal conductivity was compared.", "properties": {"density": {"bar": "met", "least_change_taken_as_resolved": "10%"}, "Young's modulus": {"bar": "missed, with an error in a change of 20%, against a bar of 13% and 44% for predicting no change", "least_change_taken_as_resolved": "22%"}, "refractive index": {"bar": "missed, with an error in a change of 11%, against a bar of 3.5% and 22% for predicting no change", "least_change_taken_as_resolved": "13%"}, "mean bond length": {"bar": "missed, with an error in a change of 2.7% among films, against a bar of 2% and 22% for predicting no change", "least_change_taken_as_resolved": "4%"}, "mean coordination number": {"bar": "missed, with an error in a change of 13% (15% among films), against a bar of 10% and 69% for predicting no change", "least_change_taken_as_resolved": "17%"}}, "failed": {"Tauc gap, between like materials": "an error in a change of 29%, against a bar of 9% and 24% for predicting no change"}}, "atoms_in_the_cell": {"Ge": 10, "Se": 27, "Te": 63}, "density_g_per_cm3": 5.243, "youngs_modulus_gpa": 18.881, "mean_coordination": 2.48, "mean_bond_length_angstrom": 2.688, "formation_energy_ev_per_atom": 0.03, "refractive_index": 4.375, "tauc_gap_ev": 0.618, "bulk_modulus_gpa": 16.329, "shear_modulus_gpa": 7.221, "hse06_gap_between_levels_at_gamma_ev": 0.344, "failures": ["It gave no response to a field. Its gap in r²SCAN is under 0.25 eV, which is too narrow for a finite field."], "structure_from_the_learned_potential": {"cubic_cell_side_angstrom": 15.069, "positions_angstrom": {"Ge": [[12.317, 4.687, 2.038], [0.199, 14.283, 1.285], [11.306, 5.249, 5.524], [9.582, 3.355, 8.2], [1.489, 3.458, 10.175], [13.933, 11.691, 6.108], [12.747, 9.697, 8.128], [10.828, 6.874, 8.833], [14.474, 4.617, 4.06], [0.296, 11.238, 2.857]], "Se": [[7.537, 4.314, 7.588], [13.107, 7.483, 8.989], [9.502, 13.218, 11.174], [1.51, 12.337, 1.144], [0.914, 0.517, 3.186], [3.829, 3.834, 10.293], [0.528, 4.099, 8.103], [9.44, 12.973, 6.289], [6.702, 1.402, 3.134], [10.028, 6.939, 6.606], [13.042, 11.335, 2.661], [13.136, 2.799, 3.254], [12.33, 9.945, 5.776], [9.402, 8.387, 10.042], [9.236, 14.192, 0.772], [11.582, 4.591, 14.893], [10.458, 5.508, 3.322], [14.241, 6.057, 2.19], [1.545, 3.93, 4.7], [13.572, 5.762, 5.935], [1.284, 9.111, 2.399], [14.808, 10.873, 8.197], [10.698, 4.736, 9.86], [0.398, 0.379, 14.309], [11.144, 3.032, 6.426], [0.955, 11.987, 5.003], [13.313, 11.919, 10.83]], "Te": [[5.958, 0.033, 15.024], [5.522, 10.156, 9.871], [11.133, 11.077, 9.671], [0.838, 0.966, 10.637], [5.06, 1.241, 9.33], [1.337, 9.542, 11.789], [6.546, 13.86, 9.148], [9.355, 13.46, 3.402], [0.637, 8.061, 4.612], [12.865, 1.198, 14.762], [2.806, 9.64, 9.312], [2.145, 6.702, 14.373], [7.413, 6.701, 0.563], [5.627, 8.279, 12.074], [13.761, 1.388, 8.997], [8.656, 10.846, 2.506], [3.355, 6.821, 9.775], [3.793, 13.008, 11.862], [14.73, 0.556, 6.488], [2.537, 5.728, 7.34], [3.278, 0.841, 0.197], [8.439, 9.91, 13.569], [6.053, 0.925, 12.237], [6.274, 11.891, 4.417], [5.764, 2.426, 6.782], [8.009, 4.884, 11.921], [9.606, 1.015, 9.32], [12.649, 7.979, 12.908], [2.516, 3.435, 2.331], [11.267, 1.886, 11.486], [11.017, 7.227, 14.964], [4.02, 10.462, 3.757], [7.827, 10.749, 6.589], [7.869, 0.072, 6.567], [3.54, 5.991, 1.786], [4.008, 9.314, 14.396], [5.548, 8.667, 1.662], [6.218, 8.33, 6.883], [7.02, 7.286, 4.393], [3.582, 2.405, 12.922], [5.002, 12.369, 14.669], [8.954, 1.553, 4.387], [8.11, 2.814, 14.636], [7.306, 6.79, 9.998], [6.838, 3.766, 2.075], [3.289, 14.692, 3.721], [12.601, 13.939, 6.1], [10.449, 10.482, 0.357], [12.927, 12.108, 13.322], [1.243, 12.287, 12.484], [3.437, 0.528, 6.271], [2.502, 13.052, 9.192], [5.29, 5.156, 4.278], [12.728, 13.824, 1.479], [15.037, 4.904, 11.716], [10.105, 1.51, 0.989], [5.95, 5.257, 13.749], [1.058, 4.08, 14.11], [3.175, 8.322, 5.76], [7.506, 12.397, 12.884], [10.958, 14.539, 12.843], [4.698, 12.371, 7.691], [14.37, 9.646, 14.215]]}}, "structure_relaxed_by_dft": {"cubic_cell_side_angstrom": 15.113, "positions_angstrom": {"Ge": [[12.401, 4.662, 2.003], [0.259, 14.132, 1.227], [11.253, 5.243, 5.427], [9.573, 3.378, 8.194], [1.459, 3.532, 10.236], [14.024, 11.849, 6.109], [12.669, 9.849, 8.072], [10.817, 6.942, 8.744], [14.499, 4.525, 4.12], [0.388, 11.161, 2.912]], "Se": [[7.45, 4.369, 7.695], [13.089, 7.612, 8.867], [9.424, 13.416, 11.294], [1.58, 12.183, 1.137], [0.875, 0.38, 3.1], [3.817, 3.901, 10.543], [0.734, 4.246, 8.061], [9.491, 13.068, 6.412], [6.603, 1.182, 2.9], [9.932, 6.903, 6.538], [13.164, 11.277, 2.68], [13.1, 2.759, 3.289], [12.338, 10.191, 5.704], [9.422, 8.479, 9.983], [9.28, 14.329, 0.968], [11.822, 4.41, 14.838], [10.505, 5.571, 3.185], [14.334, 6.011, 2.261], [1.559, 3.777, 4.662], [13.525, 5.683, 5.968], [1.302, 8.978, 2.572], [14.732, 11.013, 8.247], [10.695, 4.798, 9.8], [0.458, 0.183, 14.286], [10.962, 3.007, 6.286], [1.046, 11.98, 5.03], [13.169, 12.034, 10.885]], "Te": [[6.005, 0.102, 15.0], [5.483, 10.156, 9.471], [11.04, 11.197, 9.646], [0.844, 1.048, 10.654], [5.003, 1.311, 9.385], [1.271, 9.528, 11.917], [6.308, 13.872, 9.203], [9.532, 13.465, 3.499], [0.642, 8.015, 4.819], [13.047, 1.154, 14.814], [2.721, 9.696, 9.363], [2.01, 6.811, 14.561], [7.657, 6.54, 0.752], [5.788, 8.5, 12.038], [13.74, 1.381, 9.05], [8.449, 11.085, 2.434], [3.419, 6.904, 9.877], [3.943, 12.793, 12.078], [14.718, 0.841, 6.476], [2.843, 5.682, 7.456], [3.294, 0.662, 0.113], [8.65, 9.854, 13.648], [6.058, 1.041, 12.296], [6.178, 12.08, 4.618], [5.797, 2.496, 6.938], [8.07, 5.014, 12.003], [9.596, 1.057, 9.378], [12.707, 7.953, 12.796], [2.543, 3.491, 2.276], [11.334, 1.921, 11.518], [11.002, 6.917, 14.668], [4.111, 10.372, 3.791], [7.875, 10.795, 6.539], [7.885, 0.047, 6.653], [3.525, 6.057, 1.907], [4.318, 9.343, 14.642], [5.813, 8.572, 1.998], [6.242, 8.392, 6.886], [7.113, 7.1, 4.424], [3.618, 2.536, 12.978], [4.998, 12.194, 14.796], [8.68, 1.576, 4.36], [8.308, 2.652, 14.652], [7.316, 6.877, 10.031], [6.889, 3.648, 1.884], [3.414, 15.068, 3.376], [12.774, 14.129, 5.944], [10.421, 10.245, 0.619], [12.819, 12.189, 13.398], [1.275, 12.29, 12.522], [3.528, 0.184, 6.124], [2.335, 12.929, 9.509], [5.321, 5.022, 4.235], [12.824, 13.697, 1.476], [15.01, 5.03, 11.687], [10.321, 1.537, 1.107], [6.039, 5.909, 13.717], [0.947, 4.259, 14.119], [3.267, 8.395, 5.876], [7.697, 12.37, 13.029], [10.939, 14.728, 13.019], [4.309, 12.84, 7.525], [14.284, 9.66, 14.252]]}}, "run_times": ["melt and quench on a learned NEP in LAMMPS, and an anneal on PET-MAD-S 1.6, 6 runs (100 atoms): 1,258 to 1,329 s each on 4 vCPUs (AMD EPYC).", "r²SCAN+rVV10 relaxation in VASP, 6 runs (100 atoms): 1,192 to 3,141 s each on 16 vCPUs (AMD EPYC).", "r²SCAN response to a field in VASP, with no result: 149 s on 16 vCPUs (AMD EPYC).", "r²SCAN+rVV10 elastic constants in VASP, 6 runs (100 atoms): 1,263 to 1,999 s each on 16 vCPUs (AMD EPYC, Intel Xeon).", "HSE06 levels in VASP, 4 runs (100 atoms): 231 to 309 s each on 16 vCPUs (AMD EPYC, Intel Xeon).", "r²SCAN optical spectrum in VASP, 4 runs (100 atoms): 714 to 904 s each on 16 vCPUs (AMD EPYC).", "r²SCAN response to a field in VASP, 3 runs (100 atoms): 4,193 to 9,766 s each on 16 vCPUs (AMD EPYC).", "r²SCAN+rVV10 force constants in VASP, 2 runs (100 atoms): 660 to 675 s each on 16 vCPUs (AMD EPYC, Intel Xeon)."]}